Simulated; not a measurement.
{"formula": "SrCa3Te4", "space_group": "Cmmm", "property": "surface energy and band edges", "of": {"face": "(2 2 1)", "terminations": ["SrCaTe2, with Ca2Te2 at 1.44 Å beneath it as cut", "Ca2Te2, with SrCaTe2 at 1.44 Å beneath it as cut"]}, "method": {"name": "r²SCAN+rVV10 on a slab, with HSE06 for the band edges that are marked so", "program": "dft", "known_error": "In our tests on ten faces, ionisation energies were on average 0.4 eV off in HSE06 and 0.8 in r²SCAN, and up to 1.1 and 1.7 too low (MgO), and seven faces' affinities 0.3 and 0.4 eV off on average, and up to 0.9 and 1.2; the surface energy is untested."}, "notes": ["The cut breaks 9.7 Ca–Te (3.16 to 3.22 Å) and 3.2 Sr–Te (3.27 Å) bonds per nm², for the two new faces together.", "The slab's two sides differ, so its energy and stress are their means, and any pair of numbers is in the order of the terminations.", "The slab is bare and stoichiometric. A learned potential (PET-OMat) chose its cut and starting positions, from which r²SCAN+rVV10 relaxed it, with its middle held. A reconstruction may have been missed.", "The remaining notes are on the crystal's structure and ground state.", "The gap in r²SCAN+rVV10 is typically 20 to 30% too narrow, by our tests.", "With spin–orbit coupling a gap in r²SCAN+rVV10 is usually too narrow, so it needn't be nearer the real one than the gap without."], "values": {"mean_surface_energy_J_per_m2": 0.65, "ionisation_energy_eV": [4.64, 4.81], "electron_affinity_eV": [2.72, 2.89], "ionisation_energy_hse06_eV": [4.83, 4.99], "electron_affinity_hse06_eV": [2.51, 2.68], "mean_tensile_surface_stress_averaged_over_directions_N_per_m": 0.4, "outer_atoms_move_out_from_slab_middle_A": [{"Te": 0.11, "Sr": -0.04, "Ca": -0.2}, {"Te": 0.04, "Ca": -0.27}]}, "structure": {"cell": {"a": 9.095, "b": 12.858, "c": 4.545}, "sites": [["Sr", "2a", 0, 0, 0], ["Ca", "2b", 0.5, 0, 0], ["Ca", "4f", 0.25, 0.25, 0.5], ["Te", "4h", 0.2586, 0, 0.5], ["Te", "4i", 0, 0.2543, 0]], "relaxed_in": "r²SCAN+rVV10", "starting_structure": "a calculated one from the Alexandria database", "slab": {"atoms": 48, "thickness_A": 17.3, "surface_cell": {"a": 7.87, "b": 12.03, "gamma": 77.4}}}, "ground_state": {"method": "r²SCAN+rVV10", "program": "dft", "energy_above_hull_meV_per_atom": 9, "magnetic_order": "none"}, "notes_on_the_results": {"notes": ["The values leave out spin–orbit coupling, which takes the crystal's gap from 1.92 to 1.65 eV, and can move both band edges."]}, "run_times": {"this_property": ["The learned potential PET-OMat, first guess at the structure, which DFT may not use (8 atoms): 10 s on 4 vCPUs (AMD EPYC).", "The learned potential PET-OMat, screening and relaxations of candidate slabs, 3 runs (at most 128 atoms): from 22 s (1 face) to 2.2 min (13 faces) on 16 vCPUs, summing to 3.0 min.", "r²SCAN+rVV10 relaxation in a fixed cell, 6 runs (cell with vacuum): from 13 s (16 atoms, 8 k-points, 4 steps) to 69 s (48 atoms, 6 k-points, 5 steps) on 16 vCPUs (AMD EPYC), summing to 3.2 min.", "r²SCAN+rVV10 single point, 5 runs (cell with vacuum): from 17 s (32 atoms, 9 k-points) to 40 s (48 atoms, 6 k-points) on 16 vCPUs (AMD EPYC), summing to 2.4 min.", "r²SCAN+rVV10 single point, 9 runs: from 10 s (8 atoms, 72 k-points) to 56 s (24 atoms, 15 k-points, cell with vacuum) on 4 vCPUs (AMD EPYC), summing to 4.0 min.", "r²SCAN+rVV10 single point with band energies, 3 runs (cell with vacuum): from 36 s (24 atoms, 15 k-points, bands at 18 k-points) to 1.8 min (48 atoms, 6 k-points, bands at 17 k-points) on 16 vCPUs (AMD EPYC), summing to 3.5 min.", "r²SCAN+rVV10 single point with band energies (8 atoms, 45 k-points, bands at 1 k-point): 7 s on 4 vCPUs (AMD EPYC).", "HSE06 single point with band energies (8 atoms, 45 k-points, bands at 1 k-point): 33 s on 16 vCPUs (AMD EPYC).", "HSE06 single point, 3 runs (cell with vacuum): from 40 s (16 atoms, 6 k-points) to 75 s (32 atoms, 4 k-points) on 16 vCPUs (AMD EPYC), summing to 2.6 min.", "Together these used 4.3 vCPU-hours.", "These runs were for 3 cuts of its faces together."]}}